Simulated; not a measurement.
{"formula": "Au7GaBi2", "space_group": "P-4m2", "property": "Bader charges", "method": {"name": "r²SCAN, with Bader's analysis of the density", "program": "our DFT code", "known_error": "In our tests on over 100 crystals, our DFT code's and VASP's mean charges of an element differed by 0.01 e in the median, and by about 0.3 e at most, in perchlorates, where our DFT code's match a calculation with all the electrons."}, "notes": ["Sites are numbered by element in the order of the structure's list, and are given only where an element's atoms differ by 0.05 e or more.", "A Bader charge is not an oxidation state: in a salt it's usually smaller, and in an alloy it also counts how the atoms share the space.", "Our own script averages the atoms' charges, and gives any maximum of the density on a bond between two like atoms of a non-metal or metalloid to those atoms.", "Electrons between the atoms, as in an electride, count as an atom's unless the density has a maximum there.", "The values leave out spin–orbit coupling."], "structure": {"cell": {"a": 3.892, "c": 13.744}, "sites": [["Au", "1a", 0, 0, 0], ["Au", "1b", 0.5, 0.5, 0], ["Au", "1c", 0.5, 0.5, 0.5], ["Au", "2g", 0, 0.5, 0.1519], ["Au", "2g", 0, 0.5, 0.3542], ["Ga", "1d", 0, 0, 0.5], ["Bi", "2g", 0, 0.5, 0.7489]], "relaxed_in": "r²SCAN", "starting_structure": "a calculated one from the Alexandria database"}, "values": {"mean_charges_e": {"Au": -0.3, "Ga": 0.68, "Bi": 0.71}, "charges_of_unlike_sites_e": {"Au1": -0.09, "Au2": -0.09, "Au3": -0.39, "Au4": -0.3, "Au5": -0.48}, "mean_basin_volumes_Å3": {"Au": 20.9, "Ga": 14.3, "Bi": 23.9}}, "ground_state": {"method": "r²SCAN", "program": "our DFT code", "energy_above_hull_meV_per_atom": 80, "magnetic_order": "none"}, "run_times": {"this_property": ["Our DFT code, r²SCAN single point with Bader charges (10 atoms, 486 k-points): 96 s on 4 vCPUs (Intel Xeon)."]}}